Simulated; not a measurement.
{"formula": "ScNi", "space_group": "Pm-3m", "property": "relaxed structure and ground state", "method": {"name": "r²SCAN+rVV10", "program": "dft", "in_general": "The crystal is relaxed with density functional theory in a plane-wave PAW code, using r²SCAN+rVV10, with spin. That is r²SCAN, a meta-GGA functional, with the nonlocal rVV10 term for dispersion forces. DFT starts from a learned potential's guess (PET-MAD or PET-OMat) where that lies near the starting structure, and from the starting structure too where the guess goes far. A few collinear magnetic orders are tried wherever a moment survives, and the relaxation keeps the starting symmetry unless such an order lowers it. All this is at 0 K, for perfectly ordered crystals, without zero-point energy, spin–orbit coupling or a Hubbard U."}, "structure": {"cell": {"a": 3.136}, "sites": [["Sc", "1a", 0, 0, 0], ["Ni", "1b", 0.5, 0.5, 0.5]], "relaxed_in": "r²SCAN+rVV10", "starting_structure": "a measured one from the Crystallography Open Database", "before_relaxation": {"space_group": "Pm-3m", "cell": {"a": 3.171}, "sites": [["Sc", "1a", 0, 0, 0], ["Ni", "1b", 0.5, 0.5, 0.5]]}}, "values": {"volume_Å3_per_atom": 15.42, "density_g_per_cm3": 5.58, "formation_energy_eV_per_atom": -0.461, "cohesive_energy_eV_per_atom": 5.02, "band_gap_eV": 0.0, "magnetic_order": "none"}, "measured": ["Measured at an unlisted temperature: a = 3.171 Å (Transactions of the Metallurgical Society of AIME 224, 1082, 1962; COD 1523178). The relaxed volume is 3.3% smaller."], "notes_on_the_results": {"notes": ["Relaxed ScNi: space group Pm-3m, 2 atoms in the primitive cell, 15.42 Å³ per atom, 5.58 g/cm³", "Neighbours: Sc has 8 Ni at 2.72 Å and 6 Sc at 3.14 Å. Ni has 8 Sc at 2.72 Å and 6 Ni at 3.14 Å.", "Formation energy: −0.461 eV per atom, from hcp Sc (space group P6_3/mmc, ferromagnetic in r²SCAN+rVV10, unlike the real metal; the moments lower it by about 40 meV per atom) and ferromagnetic fcc Ni (space group Fm-3m).", "Cohesive energy: 5.02 eV per atom, from free atoms. The elements' own are Sc 4.21, Ni 4.91. The calculated values leave out spin–orbit coupling, which lowers the cohesive energy of this crystal by 0.05 eV per atom, to 4.97. That estimate has only the changes in the elements' own cohesive energies.", "Magnetism: no moments. No lower state came from starting with parallel or opposed spins. The first, coarse run had moments, which died in the relaxation.", "Band gap (r²SCAN+rVV10): none, so it is a metal. The density of states at the Fermi level, averaged over about 0.1 eV, is 0.65 per eV per atom."]}, "run_times": {"this_calculation": ["r²SCAN+rVV10 single point, 8 runs: from 2 s (2 atoms, 2,048 k-points, light settings) to 26 s (4 atoms, 1,024 k-points, spin-polarised, light settings) on 4 vCPUs (Intel Xeon), summing to 1.7 min.", "r²SCAN+rVV10 relaxation, 3 runs (2 atoms, 4 steps): from 10 s (6,912 k-points) to 34 s (2,916 k-points, spin-polarised) on 4 vCPUs (Intel Xeon), summing to 72 s.", "r²SCAN+rVV10 single point with band energies (2 atoms, 1,372 k-points, bands at 231 k-points): 3 s on 4 vCPUs (Intel Xeon).", "Together these used 12 vCPU-minutes."]}}